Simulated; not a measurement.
{"formula": "Sc3HfBi4", "space_group": "Cmmm", "property": "optical response and colour of a metal", "method": {"name": "r²SCAN+rVV10", "program": "dft", "known_error": "In our tests on 21 metals, its reflectance near 633 nm missed the measured one by 4 percentage points in the median, but by 19 to 28 in copper, TiN and AuAl₂, and in an earlier test by 38 in VN."}, "notes": ["The spectrum is that of independent particles, without local fields or spin–orbit coupling. The free electrons' damping isn't calculated, but taken as 0.1 eV. The transitions between bands are smeared by 0.1 eV, and their lifetimes, which would smooth peaks and dips, are left out.", "A reflectance is a flat surface's at normal incidence, and the colour is that of its mirror reflection in daylight. They and ε are means over polarisations. The film is free-standing and has that mean ε, and the sunlight is AM1.5G. The sphere is far smaller than the wavelength, and a value for a range is a mean over photon energy.", "The lowest plasmon is taken as the first energy at which ε₁ rises through zero with an ε₂ under 2, or under 5 if that zero is sharp. The strongest peak of energy loss can lie far higher. Over 8 eV ε₁ often grazes zero, so the plasmon can be many eV wide, and another zero could have counted. Its energy hasn't been tested against measurement."], "structure": {"cell": {"a": 8.437, "b": 11.917, "c": 4.208}, "sites": [["Sc", "2a", 0, 0, 0], ["Sc", "4f", 0.25, 0.25, 0.5], ["Hf", "2b", 0.5, 0, 0], ["Bi", "4h", 0.2508, 0, 0.5], ["Bi", "4i", 0, 0.2505, 0]], "relaxed_in": "r²SCAN+rVV10", "starting_structure": "a calculated one from the Alexandria database"}, "values": {"unscreened_plasma_energy_of_free_electrons_eV": 3.48, "least_unscreened_plasma_energy_over_polarisations_eV": 3.4, "polarisation_of_plasmon_and_onset": "none, as they are those of the mean ε", "lowest_plasmon_eV": 15.9, "interband_onset_eV": null, "reflectance_percent": {"450 nm": 45, "550 nm": 47, "633 nm": 46, "650 nm": 45}, "permittivity_at_633_nm": {"ε1": 11, "ε2": 17}, "interband_ε2": {"0.5 eV": 9.4, "0.75 eV": 12, "1 eV": 11, "1.25 eV": 13, "1.5 eV": 14, "2 eV": 17, "3 eV": 17, "5 eV": 8.1}, "colour_CIELAB": {"L*": 74, "a*": 0, "b*": 1, "C*": 1}, "sunlight_absorbed_by_an_opaque_piece_percent": 54, "daylight_through_a_10_nm_film_percent": 25, "width_of_hyperbolic_range_eV": 0.0, "absorption_of_a_small_sphere_in_water_um2_per_um3": {"400 to 700 nm": 11, "700 to 1350 nm": 5.1}, "mean_interband_ε2_from_800_to_2500_nm": 12}, "ground_state": {"method": "r²SCAN+rVV10", "program": "dft", "energy_above_hull_meV_per_atom": 50, "magnetic_order": "none"}, "notes_on_the_results": {"notes": ["The free electrons' plasma energy is 3.48 eV (3.4 along a, 3.5 along b and 3.5 along c). The mean ε₁ first rises through zero at 0.74 eV, but with an ε₂ of 15 that is too damped to count as a plasmon. The lowest zero that is sharp, or has little loss, is the plasmon at 15.90 eV.", "Up to 8 eV, the mean ε₂ of the transitions between bands has local peaks of 18 at 2.1 eV and 9.2 at 5.9 eV. It is already over 1 at 0.3 eV, the lowest energy that is looked at, so no onset is given. A clear window, in which it stays under 1 just above the plasmon, is looked for only where the plasmon lies under 5 eV.", "The absorption of a small sphere of it in water has no strong, clear peak between 0.5 and 5 eV, but rises to 63 μm² per μm³ by 5 eV. The sphere's plasmon needs ε₁ near −3.5 and a small ε₂."]}, "run_times": {"this_property": ["r²SCAN+rVV10 single point with independent-particle optics (8 atoms, 250 k-points, 140 bands, k·p interpolation between the k-points): 2.0 min on 4 vCPUs (AMD EPYC)."]}}